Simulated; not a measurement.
{"series": "Scattering at TiAl(111), under a thin layer or a sheet", "what_changes": "the layer", "about": "These values are gathered from the members' own records, and the series may have further members that aren't given here. A pair of members is compared in the methods that have both. The methods disagree on it if two put it in opposite orders, each by more than any stated margin, and it's otherwise too close to tell if one is within that margin. Signs are counted likewise. A percentage is null where the mean size is within the margin. Agreement between methods doesn't show that they're right.", "quantities": [{"quantity": "drift_lost", "methods_and_checks": ["Plane-wave PAW DFT in the DFT code gave the probabilities with which the face reflects each Bloch state at the Fermi level of a half-infinite crystal into each other one. Boltzmann's equation then gave what that costs a current along the face, with the crystal's own band velocities and one mean free path for all states. Nothing is fitted. Structures were relaxed in r²SCAN (with rVV10 under a sheet), in cells about 1 nm wide, but for steps and ordered layers. A learned potential first relaxed any defects and roughness, and annealed or melted any cover that was laid at random, which may have ordered. All methods share those structures. Faces and their endings were chosen by their geometry, and not by their energies. drift_lost is 0 for a face that keeps every electron's velocity along it, and 1 for a diffuse one, and it passes 1 where electrons are turned back. One minus it is the specularity that gives a thick film the same resistivity under Fuchs' boundary condition on this crystal's own Fermi surface. That isn't the one that the free-electron formula would fit, nor the share that keeps its wavevector. The added resistivity times the thickness is for one such face on a film that is much thicker than the mean free path, and doesn't depend on that path. Both are means over the current's directions in the face, unless one is named. A point defect's cross-section is the rise in drift_lost over the flat bare face's, times the area for each defect. The atoms are frozen. Left out are roughness on scales beyond the cell, any conduction by surface states or by a covering layer itself, collisions while an electron lingers at the face, and a thin film's own quantised bands. This method missed its lab check. The main method differed from 14 measured rises in resistivity of thin single-crystal films, of 6 elemental metals, by a factor of 1.8 on average (all too low), with a guessed roughness or cover and the other face diffuse. In the one magnet it was over fourfold too low. It differed from 12 measured effects of covering or roughening a face by a factor of 2.0 on average, and on differences between one metal's covers did hardly better than predicting none. Nearly all of those measurements are from one laboratory. No compound has a firm check. Earlier calculations of scattering at faces missed too. For adsorbates in eight small cells, a cutoff of 570 eV, a thicker slab and a denser self-consistent mesh each moved drift_lost by at most 1.5%, four times the summed k-points by at most 3% (but one bare face's by 7%), and a deeper and finer relaxation by at most 6%. Cells 1.5 times as wide moved it by at most 3% for four rough faces and by +13% for an oxidised one, and raised four lone adsorbates' cross-sections by 0 to 23%. A smearing of 0.2 eV can itself change a face's reflections. Quantum wave packets, in tight-binding models fitted to DFT, were run on wide unrelaxed films 4 to 10 nm thick, with a lifetime of 15 fs. Their rise over the bulk's resistivity was the following multiple of this model's for the same finite film: 1.07 to 1.4 for rough Cu(111) and Cu(100), 1.4 to 1.6 for rough Rh(111), 1.6 to 2.4 for rough Mo(100), 0.8 to 0.9 for flat Cu(111), 1.2 to 1.3 for flat Rh(111), and 1.6 to 1.9 for flat Mo(100). On flat Cu(100) they gave a rise of 2 to 4%, where this model gives under 0.5%."], "members": [{"member": "flat and bare", "r²SCAN": 0.826, "PBEsol": 0.845, "LAK": 0.808}, {"member": "a thin quenched layer of Al2O3", "r²SCAN": 0.899, "PBEsol": 0.905, "LAK": 0.899}, {"member": "a thin quenched layer of SiO2"}, {"member": "a thin quenched layer of TiN", "note": "So thin a layer of TiN can crystallise as it cools, and its scattering then hangs on how its count of atoms fits the cell. Sample 1 of the layer is at least partly crystalline: in its most ordered slice of 16 heavy atoms, the strongest Bragg peak off the normal is 0.86 of the way from that of random places to a lattice's. Sample 2 of the layer is at least partly crystalline: in its most ordered slice of 16 heavy atoms, the strongest Bragg peak off the normal is 0.93 of the way from that of random places to a lattice's. Its own record has a further doubt.", "r²SCAN": 0.862, "PBEsol": 0.867, "LAK": 0.866}]}]}